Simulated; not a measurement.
{"formula": "Y3BiSe6", "space_group": "Cmc2_1", "property": "electric field gradients and quadrupole couplings", "method": {"name": "r²SCAN+rVV10", "program": "dft", "known_error": "In our tests on 74 crystals, 83 quadrupole couplings of various elements lay typically 10% from the measured ones, and within 25% four times in five, though small ones can be far off."}, "notes": ["The gradients are for atoms at rest. Vzz is the tensor's principal value of largest size. A coupling is the size of eQVzz/h, for the isotope's tabulated quadrupole moment Q (Stone, IAEA, INDC(NDS)-0833, 2021, and for Bi arXiv:2503.19488). A site's number counts its element's sites in the structure's order. The gradients are calculated with harder PAW data than usual, which can change the gradients at elements other than Bi by about a tenth.", "Spin–orbit coupling is left out, which can move the gradients at and beside Bi. In our tests it moved some heavy elements' by next to nothing, and Bi's in Bi₂Se₃ by over half.", "The remaining notes are on the crystal's structure and ground state.", "Without spin–orbit coupling, the gap in r²SCAN+rVV10 of a compound of Pb, Bi or Po can be far wider than the real one, as it is in PbTe and Bi₂Te₃.", "With spin–orbit coupling a gap in r²SCAN+rVV10 is usually too narrow, so it needn't be nearer the real one than the gap without."], "caution": "Some of these results are doubtful; see the notes after them.", "structure": {"cell": {"a": 11.021, "b": 13.909, "c": 7.077}, "sites": [["Y", "4a", 0, 0.0926, 0], ["Y", "8b", 0.185, 0.3992, 0.1018], ["Bi", "4a", 0, 0.3202, 0.6174], ["Se", "4a", 0, 0.2676, 0.234], ["Se", "4a", 0, 0.4926, 0.8714], ["Se", "8b", 0.1664, 0.0347, 0.2948], ["Se", "8b", 0.173, 0.2294, 0.8295]], "relaxed_in": "r²SCAN+rVV10", "starting_structure": "a calculated one from the Alexandria database"}, "values": {"sites": {"Y1": {"Vzz_1e21_V_per_m2": 2.43, "asymmetry": 0.26}, "Y2": {"Vzz_1e21_V_per_m2": 5.27, "asymmetry": 0.91}, "Bi": {"Vzz_1e21_V_per_m2": -7.59, "asymmetry": 0.36, "Vzz_axis": "at 54° to its shortest bond (to Se)", "isotope": "209Bi", "quadrupole_coupling_size_MHz": 77.5, "highest_NQR_line_MHz": 12.8}, "Se1": {"Vzz_1e21_V_per_m2": 16.6, "asymmetry": 0.05}, "Se2": {"Vzz_1e21_V_per_m2": 10.8, "asymmetry": 0.42}, "Se3": {"Vzz_1e21_V_per_m2": -2.49, "asymmetry": 0.73}, "Se4": {"Vzz_1e21_V_per_m2": 24.2, "asymmetry": 0.39}}}, "ground_state": {"method": "r²SCAN+rVV10", "program": "dft", "energy_above_hull_meV_per_atom": 71, "magnetic_order": "none"}, "notes_on_the_results": {"notes": ["By Löwdin's projections, Bi's p orbital along the axis of Vzz holds 0.78 electrons, and the two across it 0.77 each on average. These counts move charge from anions to cations, so they compare only between sites with like neighbours, and to about 0.03 electron. In our tests an imbalance of under 0.2 electron followed the gradient poorly.", "Where the asymmetry is near 1, Vzz's sign and axis say little.", "The remaining notes are on the crystal's structure and ground state.", "The ground state's band edges weren't searched for again with spin–orbit coupling, so its gap with that may be too wide."]}, "run_times": {"this_property": ["r²SCAN+rVV10 single point with electric field gradients (20 atoms, 90 k-points, 800 eV cutoff): 1.8 min on 16 vCPUs (Intel Xeon).", "r²SCAN+rVV10 single point (20 atoms, 90 k-points): 56 s on 16 vCPUs (Intel Xeon).", "Together these used 44 vCPU-minutes."]}}